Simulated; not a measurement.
{"formula": "Cd2P3Cl", "space_group": "C2/c", "property": "infrared spectrum", "method": {"name": "r²SCAN, from the harmonic vibrations at Γ and the Born charges", "program": "dft", "known_error": "In our tests of r²SCAN on 200 measured infrared and Raman lines of 41 crystals, half of the frequencies were within 1.6% and nine in ten within 7%, soft ones worst, but no intensity was compared with a measurement."}, "notes": ["By symmetry, the optical modes are 8Ag + 10Bg, seen in Raman spectra alone; and 7Au + 8Bu, seen in infrared spectra alone.", "Only a few kinds of bond are examined in naming a mode's motion, so it may also stretch others.", "The lines are at their harmonic, transverse frequencies. Stability away from Γ wasn't calculated. Intensities are areas, averaged over directions and for a mole of the formula as it's written. A relative one has the largest as 100, and is null where symmetry forbids the line. Brackets give the direction of the field that is absorbed. Only the main shares of the kinetic energy are given.", "The remaining notes are on the crystal's structure and ground state.", "The gap in r²SCAN is typically 20 to 30% too narrow, by our tests."], "caution": "Some of these results are doubtful; see the notes after them.", "values": {"infrared_active_lines": 15, "strongest_line_cm-1": 138, "its_intensity_km_per_mol": 202, "total_intensity_km_per_mol": 778, "highest_polar_longitudinal_frequency_cm-1": 449, "lines": [{"frequency_cm-1": 38, "symmetry": "Bg", "relative_intensity": null, "raman_active": true, "kinetic_energy": "Cd 93%"}, {"frequency_cm-1": 58, "symmetry": "Bu (⊥ b)", "relative_intensity": 7, "raman_active": false, "kinetic_energy": "Cd 85%"}, {"frequency_cm-1": 61, "symmetry": "Ag", "relative_intensity": null, "raman_active": true, "kinetic_energy": "Cd 95%"}, {"frequency_cm-1": 72, "symmetry": "Ag", "relative_intensity": null, "raman_active": true, "kinetic_energy": "Cd 97%"}, {"frequency_cm-1": 73, "symmetry": "Au (∥ b)", "relative_intensity": 5, "raman_active": false, "kinetic_energy": "Cd 87%"}, {"frequency_cm-1": 73, "symmetry": "Bg", "relative_intensity": null, "raman_active": true, "kinetic_energy": "Cl 60%, Cd 38%"}, {"frequency_cm-1": 74, "symmetry": "Bu (⊥ b)", "relative_intensity": 43, "raman_active": false, "kinetic_energy": "Cl 84%, Cd 15%"}, {"frequency_cm-1": 81, "symmetry": "Bg", "relative_intensity": null, "raman_active": true, "kinetic_energy": "Cd 70%, Cl 16%"}, {"frequency_cm-1": 83, "symmetry": "Au (∥ b)", "relative_intensity": 0, "raman_active": false, "kinetic_energy": "Cd 92%"}, {"frequency_cm-1": 97, "symmetry": "Bg", "relative_intensity": null, "raman_active": true, "kinetic_energy": "Cd 69%, Cl 23%"}, {"frequency_cm-1": 111, "symmetry": "Ag", "relative_intensity": null, "raman_active": true, "kinetic_energy": "Cd 85%, P 15%"}, {"frequency_cm-1": 115, "symmetry": "Bu (⊥ b)", "relative_intensity": 22, "raman_active": false, "kinetic_energy": "P 79%"}, {"frequency_cm-1": 136, "symmetry": "Bg", "relative_intensity": null, "raman_active": true, "kinetic_energy": "Cl 93%"}, {"frequency_cm-1": 138, "symmetry": "Bu (⊥ b)", "relative_intensity": 100, "raman_active": false, "kinetic_energy": "Cl 76%, Cd 20%"}, {"frequency_cm-1": 145, "symmetry": "Au (∥ b)", "relative_intensity": 88, "raman_active": false, "kinetic_energy": "Cl 69%, Cd 19%"}, {"frequency_cm-1": 154, "symmetry": "Ag", "relative_intensity": null, "raman_active": true, "kinetic_energy": "Cl 96%"}, {"frequency_cm-1": 177, "symmetry": "Au (∥ b)", "relative_intensity": 1, "raman_active": false, "kinetic_energy": "P 75%, Cl 18%"}, {"frequency_cm-1": 178, "symmetry": "Bu (⊥ b)", "relative_intensity": 17, "raman_active": false, "kinetic_energy": "P 68%, Cd 21%"}, {"frequency_cm-1": 211, "symmetry": "Bg", "relative_intensity": null, "raman_active": true, "kinetic_energy": "P 89%"}, {"frequency_cm-1": 236, "symmetry": "Au (∥ b)", "relative_intensity": 13, "raman_active": false, "kinetic_energy": "P 71%, Cd 27%"}, {"frequency_cm-1": 284, "symmetry": "Ag", "relative_intensity": null, "raman_active": true, "kinetic_energy": "P 84%, Cd 16%"}, {"frequency_cm-1": 286, "symmetry": "Bu (⊥ b)", "relative_intensity": 38, "raman_active": false, "kinetic_energy": "P 89%"}, {"frequency_cm-1": 323, "symmetry": "Bg", "relative_intensity": null, "raman_active": true, "kinetic_energy": "P 88%"}, {"frequency_cm-1": 327, "symmetry": "Bu (⊥ b)", "relative_intensity": 17, "raman_active": false, "kinetic_energy": "P 92%"}, {"frequency_cm-1": 328, "symmetry": "Au (∥ b)", "relative_intensity": 16, "raman_active": false, "kinetic_energy": "P 96%"}, {"frequency_cm-1": 336, "symmetry": "Bg", "relative_intensity": null, "raman_active": true, "kinetic_energy": "P 98%"}, {"frequency_cm-1": 358, "symmetry": "Ag", "relative_intensity": null, "raman_active": true, "kinetic_energy": "P 96%"}, {"frequency_cm-1": 439, "symmetry": "Ag", "relative_intensity": null, "raman_active": true, "kinetic_energy": "P 100%", "motion": "stretches P–P"}, {"frequency_cm-1": 443, "symmetry": "Bu (⊥ b)", "relative_intensity": 18, "raman_active": false, "kinetic_energy": "P 100%", "motion": "stretches P–P"}, {"frequency_cm-1": 448, "symmetry": "Au (∥ b)", "relative_intensity": 1, "raman_active": false, "kinetic_energy": "P 100%", "motion": "stretches P–P"}, {"frequency_cm-1": 452, "symmetry": "Bg", "relative_intensity": null, "raman_active": true, "kinetic_energy": "P 99%", "motion": "stretches P–P"}, {"frequency_cm-1": 467, "symmetry": "Bg", "relative_intensity": null, "raman_active": true, "kinetic_energy": "P 100%", "motion": "stretches P–P"}, {"frequency_cm-1": 469, "symmetry": "Ag", "relative_intensity": null, "raman_active": true, "kinetic_energy": "P 100%", "motion": "stretches P–P"}]}, "structure": {"cell": {"a": 8.027, "b": 9.055, "c": 7.6, "beta": 100.58}, "sites": [["Cd", "8f", 0.2433, 0.1514, 0.2868], ["P", "4e", 0, 0.8038, 0.25], ["P", "8f", 0.1159, 0.0463, 0.9653], ["Cl", "4e", 0, 0.3636, 0.25]], "relaxed_in": "r²SCAN", "starting_structure": "a calculated one from the Materials Project"}, "ground_state": {"method": "r²SCAN", "program": "dft", "energy_above_hull_meV_per_atom": 2, "magnetic_order": "none"}, "notes_on_the_results": {"notes": ["The second strongest line, at 145 cm⁻¹, is 88% as strong as the strongest, so a small error could make them change places.", "The Born charges, as means over directions and each element's atoms, are 2.11 for Cd, −0.80 for P and −1.83 for Cl. A line's dipole needn't follow from the mean Born charges, since their principal values run from 1.68 to 2.56 for Cd, from −1.51 to 0.00 for P and from −2.20 to −1.22 for Cl."]}, "run_times": {"this_property": ["r²SCAN DFPT Γ-point phonons, permittivity and Born charges with their ground state (12 atoms, 60 k-points, further k-points of its own for the field's response): 52 s on 16 vCPUs (AMD EPYC)."]}}